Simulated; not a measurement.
{"formula": "NbVO4", "space_group": "I4_1md", "property": "surface energy and band edges", "of": {"face": "(1 0 0)", "terminations": ["O, with NbVO2 at 1.32 Å beneath it as cut", "O, with NbVO2 at 1.32 Å beneath it as cut"]}, "method": {"name": "r²SCAN+U (U = 1 eV on V) on a slab, with HSE06 for the band edges that are marked so", "program": "dft", "known_error": "Magnets with a gap are untested, and on ten faces of other crystals ionisation energies were on average 0.8 eV too low in r²SCAN and 0.4 eV off in HSE06, and up to 1.7 and 1.1 too low. No slab in those tests had a U."}, "notes": ["The slab was started in the crystal's magnetic order, and no other was tried at the face.", "The band edges are the crystal's own, and leave out the face's states in the gap, which either side may hold.", "The moments are sizes, for each element's outermost atoms, however deep those lie. Each is within a sphere whose radius is about 0.4 of its atom's shortest bond, so a change in that bond at the face changes the value by that alone.", "The cut breaks 5.0 Nb–O (2.00 Å) and 5.0 V–O (1.98 Å) bonds per nm², for the two new faces together.", "The slab's two sides end in the same planes, but their atoms may lie differently, so its energy and stress are their means, and any pair of numbers has one for each.", "The slab is bare and stoichiometric. A learned potential (PET-OMat) chose its cut and starting positions, from which r²SCAN+U relaxed it, with its middle held. A reconstruction may have been missed.", "The remaining notes are on the crystal's structure and ground state.", "In our tests on oxides, the gap in r²SCAN with a U missed measured ones by 0.5 eV on average, and was about as often too wide as too narrow.", "r²SCAN+U can choose the wrong magnetic order, or give one to a crystal that really has none."], "caution": "Some of these results are doubtful; see the notes after them.", "structure": {"cell": {"a": 6.623, "c": 6.068}, "sites": [["Nb", "4a", 0, 0, 0], ["V", "4a", 0, 0, 0.4876], ["O", "8b", 0, 0.2984, 0.4788], ["O", "8b", 0, 0.302, 0.99]], "relaxed_in": "r²SCAN+U (U = 1 eV on V)", "starting_structure": "a guess, made by putting other elements into another crystal's structure, and relaxing or resizing it with learned potentials", "slab": {"atoms": 72, "thickness_A": 19.9, "surface_cell": {"a": 6.07, "b": 6.62, "gamma": 90.0}}}, "values": {"mean_surface_energy_J_per_m2": 0.91, "ionisation_energy_eV": [6.02, 6.24], "electron_affinity_eV": [4.91, 5.14], "ionisation_energy_hse06_eV": [7.01, 7.16], "electron_affinity_hse06_eV": [4.63, 4.77], "filled_surface_states_above_valence_top_eV": 0.46, "empty_surface_states_below_conduction_bottom_eV": 0.1, "mean_tensile_surface_stress_averaged_over_directions_N_per_m": 1.1, "outer_atoms_move_out_from_slab_middle_A": [{"O": -0.03}, {"O": {"least": -0.04, "greatest": 0.07}}], "moment_within_spheres_of_topmost_atoms_μB": [{"V": 1.45}, {"V": 1.46}], "their_moment_within_spheres_in_the_crystal_μB": [{"V": 1.52}, {"V": 1.52}]}, "ground_state": {"method": "r²SCAN+U", "program": "dft", "energy_above_hull_meV_per_atom": 5, "magnetic_order": "ferromagnetic"}, "notes_on_the_results": {"notes": ["The surface energy isn't converged with thickness, or else the two slabs' spins or orbitals are in different states: a thinner slab gives 0.77 J/m².", "In HSE06 the crystal and the slab may have their open shells in different states, so its band edges are less sure.", "The surface stress isn't converged with thickness: a thinner slab gives 2.1 N/m.", "In the slab's middle, the orbitals that have a U started from the crystal's own filling. Near its faces they went on from a thinner slab's, which had started from that too. The free atoms were slightly shaken. Some or all of the outer V ions ended in another filling than the crystal's. The outer ions' other fillings weren't searched, and one may lie lower.", "The remaining notes are on the crystal's structure and ground state.", "The crystal lies 5 meV per atom above another structure of this formula, one from OQMD in space group C2/m."]}, "run_times": {"this_property": ["The learned potential PET-OMat, first guess at the structure, which DFT may not use (12 atoms): 10 s on 4 vCPUs (AMD EPYC).", "The learned potential PET-OMat, screening and relaxations of candidate slabs, 3 runs (at most 96 atoms): from 68 s (1 face) to 5.7 min (13 faces) on 16 vCPUs (AMD EPYC), summing to 8.2 min.", "r²SCAN+U relaxation in a fixed cell, 11 runs (spin-polarised): from 19 s (12 atoms, 96 k-points, 5 steps) to 10 min (96 atoms, 12 k-points, cell with vacuum, 10 steps) on 16 vCPUs (AMD EPYC), summing to 29 min.", "r²SCAN+U single point, 5 runs (12 atoms, spin-polarised): from 11 s (128 k-points) to 67 s (255 k-points) on 4 vCPUs (AMD EPYC), summing to 2.9 min.", "r²SCAN+U single point, 11 runs (spin-polarised): from 22 s (36 atoms, 9 k-points, cell with vacuum) to 7.1 min (96 atoms, 8 k-points, cell with vacuum) on 16 vCPUs (AMD EPYC), summing to 22 min.", "r²SCAN+U single point (96 atoms, 45 k-points, spin-polarised, cell with vacuum): 52 min on 32 vCPUs (Intel Xeon).", "r²SCAN+U single point with band energies, 3 runs (spin-polarised, cell with vacuum): from 3.0 min (60 atoms, 16 k-points, bands at 38 k-points) to 5.0 min (72 atoms, 25 k-points, bands at 20 k-points) on 16 vCPUs (AMD EPYC), summing to 13 min.", "r²SCAN+U single point with band energies (12 atoms, 4×4×4 k-mesh, bands at 1 k-point, spin-polarised): 8 s on 4 vCPUs (AMD EPYC).", "HSE06 single point with band energies (12 atoms, 4×4×4 k-mesh, bands at 8 k-points, spin-polarised): 52 s on 16 vCPUs (Intel Xeon).", "HSE06 single point, 2 runs (9 k-points, spin-polarised, cell with vacuum): 16 min (36 atoms) and 3.2 h (48 atoms) on 16 vCPUs (AMD EPYC).", "HSE06 single point, with its SCF unconverged (60 atoms, 6 k-points, spin-polarised, cell with vacuum): 9.2 min on 16 vCPUs (AMD EPYC).", "HSE06 single point, unfinished (60 atoms, 6 k-points, spin-polarised, cell with vacuum): 6.3 h on 16 vCPUs (AMD EPYC).", "Together these used 205 vCPU-hours.", "These runs were for 3 cuts of its faces together."]}}